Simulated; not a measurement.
{"formula": "Rb2KNpF8", "space_group": "I-4m2", "property": "band gap", "method": {"name": "HSE06, without phonons or spin–orbit coupling", "program": "dft", "known_error": "We have no test on such magnets, and in our tests on four magnetic dioxides of actinides HSE06 missed the measured gap by 0.3 eV on average."}, "notes": ["Spin–orbit coupling, which is left out, splits a partly filled f shell, and may change this gap markedly.", "Coordinates of k are in the reciprocal axes of the conventional cell.", "The remaining notes are on the crystal's structure and ground state.", "A partly filled 5f shell has several states in r²SCAN, and a calculation can end in one that is up to 0.1 eV per atom above the lowest, with another gap and another ranking of the magnetic orders.", "The ground state's moments on neptunium are the spins alone, without the orbital moments that spin–orbit coupling brings. The real moments on neptunium, and their order, may be quite different, or they may vanish.", "r²SCAN puts the filled 5f levels of neptunium too high and the empty ones too low, so the real gap may be much wider than r²SCAN's, as it was by 1.5 to 2 eV in our tests of three dioxides.", "r²SCAN can choose the wrong magnetic order, or give one to a crystal that really has none."], "caution": "The crystal's structure or ground state is in some doubt; see the notes after the results.", "values": {"band_gap_eV": 3.38, "gap_type": "direct", "valence_top_at": "Γ", "conduction_bottom_at": "Γ", "least_direct_gap_eV": 3.38, "band_gap_with_spin_orbit_eV": null}, "structure": {"cell": {"a": 6.121, "c": 11.806}, "sites": [["Rb", "2a", 0, 0, 0], ["Rb", "2c", 0, 0.5, 0.25], ["K", "2b", 0, 0, 0.5], ["Np", "2d", 0, 0.5, 0.75], ["F", "16j", 0.2039, 0.2914, 0.6424]], "relaxed_in": "r²SCAN", "starting_structure": "a calculated one from the Alexandria database"}, "ground_state": {"method": "r²SCAN", "program": "dft", "energy_above_hull_meV_per_atom": 3, "band_gap_eV": 0.91, "band_gap_with_spin_orbit_eV": 0.84, "magnetic_order": "ferromagnetic", "kind_of_order_is_decided_in_this_method": false}, "notes_on_the_results": {"notes": ["Both edges belong to the majority spin.", "The valence bands are as high at the zone-boundary point k = (0.5, 0.5, 0), to within 0.01 eV.", "HSE06 with spin–orbit coupling isn't set up here for magnets. The change that the coupling makes in r²SCAN would leave a gap of 3.31 eV, but what it does to this partly filled shell there needn't hold in HSE06.", "The remaining notes are on the crystal's structure and ground state.", "The magnetic order is undecided, since the lowest states are too close to rank with confidence."]}, "run_times": {"this_property": ["HSE06 single point with band energies, 2 runs (12 atoms, 32 k-points, bands at 6 k-points, spin-polarised): 85 s to 4.9 min each on 16 vCPUs.", "PBEsol+U single point, 2 runs (12 atoms, 16 k-points, spin-polarised): 15 to 19 s each on 4 vCPUs (Intel Xeon).", "PBEsol+U search for the lowest filling of the orbitals (12 atoms, 16 k-points, spin-polarised, light settings): 31 s on 4 vCPUs (Intel Xeon).", "Together these used 1.8 vCPU-hours."]}}